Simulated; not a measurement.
{"material": "PtAl2", "space_group": "Fm-3m (225)", "method": "Plane-wave PAW DFT in our DFT code, on a perfect, fully ordered crystal, which may really be disordered, or stable only at another pressure or temperature. The main method, r²SCAN, relaxed it at 0 K within its space group, and searched its primitive cell for a lower electronic or magnetic state. Its Fermi surface is in r²SCAN, PBEsol, LAK (the meta-GGA of Lebeda, Aschebrock and Kümmel), HSE06 and r²SCAN with spin–orbit coupling, all from that structure and any moments, with no further search. Spin–orbit coupling is left out unless it's named. The interpolated bands were cut into sheets at a row of energies, for a thermal mean at 295 K, and Chambers's formula was summed over the electrons' semiclassical orbits on them, without magnetic breakdown. Except in any section on phonons, the scattering isn't calculated. Every state is assumed to have either the same mean free path λ or the same relaxation time, whose size then cancels from the weak-field Hall coefficient.", "definitions": "The Hall tensor R is that of E = (R B) × J, and is negative for electrons. Its mean is a third of its trace. The Hall density is 1/|eR|, from that mean, and counts the carriers only for a single round pocket. ρλ is the resistivity times an equal path, and its mean is that of the mean conductivity. The Hall mobility is the size of the mean R over the mean resistivity, so in an anisotropic metal it mixes directions. It's left out where the anisotropy is extreme, or puts it above the mobility for every choice of axes. The ballistic conductance is per area of the named plane. x lies along a, y in the plane of a and b, and z at right angles to both.", "tests": "Our tests, as shares of a Hall tensor's largest component (or of 0.5e-10 m³/C, if that is more), for assumed scattering: in the main method, finer meshes and sheets moved about 4,000 metals' tensors at 0 K by a median 0.3%, about one in 100 by over 10%, and the worst by 56%. Our own sum over the triangles stands in for the orbits where the usual sheets failed, where ρλ differs over tenfold between directions, or where the tensors at 0 and 295 K lie very far apart. In PBEsol, VASP with BoltzTraP2 repeated 131 cells of up to 8 atoms within a median 2.5% for equal paths and 5% for equal times, though a tenth were over about 20% off, and the worst 73%. The finer settings moved the mean transverse magnetoresistance at 100 T nm by a median 0.3% of itself and up to 20%, where it's over 0.001%. HSE06's k-mesh is twice as coarse as the others', and neither it nor the phonons' meshes were tested.", "lab_check": "Our Hall coefficients missed their lab check, which was fixed beforehand for equal paths. In 15 nonmagnetic compounds at room temperature, two of them silicides and none an aluminide, the main method's differed from the measured ones by a median 59%, with one sign wrong, and 5 of 14 elements' signs were wrong too. For equal times the compounds' differed by 57%, with no sign wrong. With the phonons' own scattering they differed by 39%, with no sign wrong, in the 14 that gave a value. Most of the measurements are of films or were read off figures, and three doubtful ones were left out. Other studies of three of our worst misses, which we looked for only afterwards, differ from those used by up to tenfold and lie nearer to ours, so these figures may overstate our errors up to twofold.", "series": ["The Al–Pt system: Hall coefficients", "Crystals in Fm-3m with 1 Pt and 2 X in the primitive cell: Hall coefficients", "Crystals in Fm-3m with 2 Al and 1 X in the primitive cell: Hall coefficients"], "doubts": ["Some of these results are doubtful; see the notes after them."], "with_the_phonons'_scattering": {"method": "The linearised Boltzmann equation was solved at 295 K, at each functional's own 0 K lattice and without spin–orbit coupling, with harmonic phonons and their couplings from density-functional perturbation theory. It leaves out thermal expansion, anharmonicity, defects and all other scattering. The mean free path is ρλ over the resistivity, averaged over three axes.", "by_method": {"r²SCAN": {"Hall_coefficient_1e-10_m3_C": 1.3, "resistivity_uohm_cm": 6.75, "mean_free_path_nm": 12.1, "Hall_mobility_cm2_V_s": 19.0, "cell_lengths_A": [5.906, 5.906, 5.906]}, "PBEsol": {"Hall_coefficient_1e-10_m3_C": 1.32, "resistivity_uohm_cm": 6.59, "mean_free_path_nm": 12.4, "Hall_mobility_cm2_V_s": 20.0, "cell_lengths_A": [5.896, 5.896, 5.896]}, "RPBE": {"Hall_coefficient_1e-10_m3_C": 1.35, "resistivity_uohm_cm": 7.21, "mean_free_path_nm": 11.6, "Hall_mobility_cm2_V_s": 19.0, "cell_lengths_A": [5.981, 5.981, 5.981]}}, "the_resistivity's_lab_check": "This method missed its lab check. At room temperature the main method differed from the measured phonon-limited resistivities of 10 compounds by a factor of 1.6 on average (7 too low). Studies of one compound can differ by 70%. It differed from 16 less certain values, most of which include defects' resistance, by a factor of 1.9 on average (15 too low)."}, "Hall_coefficient_at_295_K_for_assumed_scattering_1e-10_m3_C": {"r²SCAN": {"equal_mean_free_paths": 0.518, "equal_relaxation_times": 1.03}, "PBEsol": {"equal_mean_free_paths": 0.511, "equal_relaxation_times": 1.05}, "LAK": {"equal_mean_free_paths": 0.517, "equal_relaxation_times": 1.03}, "HSE06": {"equal_mean_free_paths": 0.521, "equal_relaxation_times": 0.984}, "r²SCAN with spin–orbit coupling": {"equal_mean_free_paths": 0.559, "equal_relaxation_times": 0.988}}, "its_mean_for_equal_paths": {"sign": "All 5 methods with a value have it positive, though they share that assumption.", "range_across_methods_1e-10_m3_C": 0.048, "as_percent_of_their_mean_size": 9.1}, "from_that_mean": {"r²SCAN": {"sign": "as of holes", "Hall_density_1e22_per_cm3": 12.0, "Hall_density_per_atom": 2.07, "Hall_mobility_for_each_nm_of_path_cm2_V_s": 0.633}, "PBEsol": {"sign": "as of holes", "Hall_density_1e22_per_cm3": 12.2, "Hall_density_per_atom": 2.1, "Hall_mobility_for_each_nm_of_path_cm2_V_s": 0.624}, "LAK": {"sign": "as of holes", "Hall_density_1e22_per_cm3": 12.1, "Hall_density_per_atom": 2.07, "Hall_mobility_for_each_nm_of_path_cm2_V_s": 0.632}, "HSE06": {"sign": "as of holes", "Hall_density_1e22_per_cm3": 12.0, "Hall_density_per_atom": 2.05, "Hall_mobility_for_each_nm_of_path_cm2_V_s": 0.64}, "r²SCAN with spin–orbit coupling": {"sign": "as of holes", "Hall_density_1e22_per_cm3": 11.2, "Hall_density_per_atom": 1.92, "Hall_mobility_for_each_nm_of_path_cm2_V_s": 0.65}}, "by_band_in_r²SCAN_for_equal_paths": {"about": "The bands near the Fermi level, upwards in energy, but for those with next to no part. Two that a screw axis sticks together on a face of the zone count as one.", "bands": [{"percent_of_the_conductivity": 13.3, "part_of_the_mean_Hall_coefficient_1e-10_m3_C": 0.387}, {"percent_of_the_conductivity": 42.4, "part_of_the_mean_Hall_coefficient_1e-10_m3_C": 0.367}, {"percent_of_the_conductivity": 44.3, "part_of_the_mean_Hall_coefficient_1e-10_m3_C": -0.236}]}, "magnetoresistance": {"about": "The rise of the resistivity in a field, in % and to no finer than 0.001, for equal paths. It depends only on the field times the path. A mean is over fields and currents along x, y and z. These values have no lab check.", "transverse_mean": {"r²SCAN": {"100 T nm": 0.35, "1000 T nm": 14.0}, "PBEsol": {"100 T nm": 0.36, "1000 T nm": 14.0}, "LAK": {"100 T nm": 0.35, "1000 T nm": 14.0}, "HSE06": {"100 T nm": 0.36, "1000 T nm": 14.0}, "r²SCAN with spin–orbit coupling": {"100 T nm": 0.2, "1000 T nm": 12.0}}, "longitudinal_mean": {"r²SCAN": {"100 T nm": 0.31, "1000 T nm": 9.5}, "PBEsol": {"100 T nm": 0.33, "1000 T nm": 9.6}, "LAK": {"100 T nm": 0.32, "1000 T nm": 9.6}, "HSE06": {"100 T nm": 0.31, "1000 T nm": 9.3}, "r²SCAN with spin–orbit coupling": {"100 T nm": 0.14, "1000 T nm": 8.3}}}, "Fermi_surface": {"r²SCAN": {"rho_lambda_1e-16_ohm_m2": 8.19, "mean_speed_1e5_m_s": 11.2, "ballistic_conductance_1e15_S_m2": {"(001)": 0.925, "(110)": 0.897, "(111)": 0.928}}, "PBEsol": {"rho_lambda_1e-16_ohm_m2": 8.19, "mean_speed_1e5_m_s": 10.7, "ballistic_conductance_1e15_S_m2": {"(001)": 0.926, "(110)": 0.896, "(111)": 0.928}}, "LAK": {"rho_lambda_1e-16_ohm_m2": 8.19, "mean_speed_1e5_m_s": 11.2, "ballistic_conductance_1e15_S_m2": {"(001)": 0.927, "(110)": 0.898, "(111)": 0.926}}, "HSE06": {"rho_lambda_1e-16_ohm_m2": 8.14, "mean_speed_1e5_m_s": 12.4, "ballistic_conductance_1e15_S_m2": {"(001)": 0.93, "(110)": 0.901, "(111)": 0.934}}, "r²SCAN with spin–orbit coupling": {"rho_lambda_1e-16_ohm_m2": 8.59, "mean_speed_1e5_m_s": 10.4, "ballistic_conductance_1e15_S_m2": {"(001)": 0.864, "(110)": 0.858, "(111)": 0.894}}}, "at_0_K": {"Hall_coefficient_1e-10_m3_C": {"r²SCAN": {"equal_mean_free_paths": 0.518, "equal_relaxation_times": 1.03}}, "largest_change_of_a_component_with_finer_meshes_and_sheets_in_r²SCAN": {"equal_mean_free_paths": {"1e-10_m3_C": 0.0, "percent_of_the_largest_component": 0.1}, "equal_relaxation_times": {"1e-10_m3_C": 0.001, "percent_of_the_largest_component": 0.1}}}, "copper_calculated_likewise": {"Hall_coefficient_at_295_K_1e-10_m3_C": {"with_the_phonons'_scattering": {"r²SCAN": -0.399, "PBEsol": -0.389, "RPBE": -0.477}, "equal_mean_free_paths": {"r²SCAN": -0.357, "PBEsol": -0.358, "LAK": -0.35, "HSE06": -0.375}, "equal_relaxation_times": {"r²SCAN": -0.452, "PBEsol": -0.453, "LAK": -0.444, "HSE06": -0.472}}, "transverse_magnetoresistance_at_100_T_nm_percent": {"r²SCAN": 0.027, "PBEsol": 0.027, "LAK": 0.027, "HSE06": 0.028}}, "structure_in_r²SCAN": {"conventional_cell": {"lengths_A": [5.9055, 5.9055, 5.9055], "angles_deg": [90.0, 90.0, 90.0]}, "primitive_vectors_A": [[0.0, 2.9528, 2.9528], [2.9528, 0.0, 2.9528], [2.9528, 2.9528, 0.0]], "fractional_sites": [["Al", 0.25, 0.25, 0.25], ["Al", 0.75, 0.75, 0.75], ["Pt", 0.0, 0.0, 0.0]]}, "notes_on_the_results": {"doubts": ["In HSE06 the program warned of a possible lower state, with a gap or unpaired spins, though true metals can get that warning too. None was searched for."]}, "run_times": ["r²SCAN relaxation of the crystal, with a search for lower electronic states, in our DFT code (3 atoms): 22 s on 16 vCPUs (AMD EPYC).", "r²SCAN Fermi sheets at 295 K, with their orbits in a magnetic field, in our DFT code (3 atoms): 163 s on 16 vCPUs (Intel Xeon).", "r²SCAN Fermi sheets at 0 K, with their orbits in a magnetic field, in our DFT code, 2 runs (3 atoms): 16 to 21 s each on 16 vCPUs (AMD EPYC, Intel Xeon).", "PBEsol Fermi sheets at 295 K, with their orbits in a magnetic field, in our DFT code (3 atoms): 48 s on 16 vCPUs (AMD EPYC).", "LAK Fermi sheets at 295 K, with their orbits in a magnetic field, in our DFT code (3 atoms): 63 s on 16 vCPUs (Intel Xeon).", "HSE06 Fermi sheets at 295 K, with their orbits in a magnetic field, in our DFT code (3 atoms): 61 s on 16 vCPUs (AMD EPYC).", "r²SCAN with spin–orbit coupling Fermi sheets at 295 K, with their orbits in a magnetic field, in our DFT code (3 atoms): 39 s on 16 vCPUs (AMD EPYC).", "r²SCAN phonons and their Hall coefficient, in our DFT code (3 atoms): 154 s on 32 vCPUs (AMD EPYC).", "PBEsol relaxation of the crystal, with a search for lower electronic states, in our DFT code (3 atoms): 20 s on 32 vCPUs (AMD EPYC).", "PBEsol phonons and their Hall coefficient, in our DFT code (3 atoms): 219 s on 32 vCPUs (AMD EPYC 9755).", "RPBE relaxation of the crystal, with a search for lower electronic states, in our DFT code (3 atoms): 20 s on 32 vCPUs (AMD EPYC).", "RPBE phonons and their Hall coefficient, in our DFT code (3 atoms): 188 s on 32 vCPUs (AMD EPYC 9755)."]}